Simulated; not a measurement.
{"material": "amorphous SiO₂/largely crystalline HfO₂ with an oxide layer of 75% Ti and 25% Ho", "family": "dipole layers between amorphous silica and largely crystalline hafnia", "design": {"dopant": "Ho", "codopant": "Ti", "share": 75}, "added_cations_1e14_per_cm2": {"Ho": 1.81, "Ti": 5.44}, "method": "Learned potentials made this structure. NEP89 quenched the two films, and PET-MAD relaxed them, and then, with every mass set to 25 u, melted the middle of the stack at 5000 K, held it at 3200 K for 4.5 ps, cooled it to 1400 K in 9 ps and then to 100 K, and relaxed it. r²SCAN in our DFT code at 500 eV (PAW, Γ point, dipole correction) then relaxed it for up to 12 steps, towards 0.12 eV/Å. Atoms tagged 0 stayed where the potentials put them, and those tagged 2 moved as one body. The undoped stacks' and crystalline oxides' values were calculated beforehand in our DFT code, with the same PAW files. A threshold shift is the vacuum step of a blank, which is the same stack with a layer of HfO₂, less this stack's. The learned potential is poor for open 4f shells, so it melted Y in place of Ho, and only the DFT relaxation tells the two apart. There Ho is trivalent, with its 4f electrons held in the core, so their levels are left out of the gap.", "check_against_measurements": "This method missed its check: for six elements, differences between mean shifts were 0.32 V off, where 0.25 was allowed and predicting no change gives 0.44. That supports a large change's direction, and not its size. The other quantities are unchecked. No measured shift was compared for Ho. Measured with Ti alone, in other stacks: about +0.25 V for 1 nm of its oxide (Maeng et al., Applied Physics Letters 96, 082905, 2010).", "limits": "There is no silicon channel, gate metal or fixed charge, and the layer was put at the interface by hand. The potentials have no explicit long-range electrostatics. PET-MAD's energies favour large dipoles more than r²SCAN's do, so it probably exaggerates differences between layers. The slab's free faces can set its gap. The melt's height is fixed by an assumed volume for each oxide, which the added thickness mostly repeats.", "note": "This is one small glass. Its step scatters from glass to glass by 0.6 to 1.2 V, depending on the layer, so only the mean of many is a prediction. A state's shares are as our DFT code divides it among the atoms, and another division would give other shares.", "caution": "Some of these results are doubtful; see the notes after them.", "zero_of_the_shifts": "The blank only adds HfO₂ to HfO₂, which should shift nothing, yet its vacuum step lies 0.26 ± 0.05 V from that of the stack with no layer, for an unknown cause. So the zero of these shifts is unsure by about that much, and those from the blank were mostly more negative than the measured ones. This layer's mean shift is negative from the blank and positive from the stack with no layer, so the calculation doesn't show which way it moves a threshold.", "threshold_shift_of_all_cells_V": {"mean": -0.212, "standard_error": 0.063, "cells": 127, "mean_from_the_stack_with_no_layer": 0.057}, "r2SCAN": {"vacuum_step_hafnia_less_silica_eV": -2.675, "slab_gap_eV": 3.073, "highest_filled_state_shares": {"Si": 0.02, "O": 0.96, "Hf": 0.0, "Ti": 0.01, "Ho": 0.01}, "lowest_empty_state_shares": {"Si": 0.0, "O": 0.18, "Hf": 0.03, "Ti": 0.79, "Ho": 0.0}, "threshold_shift_V": 0.982, "largest_force_left_eV_per_angstrom": 0.087, "dopants": {"Ho": {"effective_coordination_number": 4.36, "oxygen_bond_angstrom": 2.177, "share_of_its_oxygens_on_Si": 0.5, "share_of_its_oxygens_on_Hf": 0.4}, "Ti": {"effective_coordination_number": 3.94, "oxygen_bond_angstrom": 1.843, "share_of_its_oxygens_on_Si": 0.43, "share_of_its_oxygens_on_Hf": 0.39}}, "Si_O_Si_bridges": 41, "oxygens_on_one_Si": 14, "O_O_bonds": 0}, "structure_from_the_learned_potentials": {"cell_angstrom": [10.5, 10.5, 29.0], "elements": "Si O O O O O Si O O O O O Si Si O Si O O O Si O O O Si O Si Si Si O O Si Si O Si Si Si O O O Si Si O Si O O Si O O O O O Si O Si O O O O Si O Si O Si O O O O O O O O O O O O O O O Hf Hf O O O O O Hf Hf Hf Hf O O O O O O O Hf O Hf Hf O Hf O Hf Hf O O O O O Hf O O O O O O Hf O O O Hf O O Hf Hf O Hf O O Hf O Hf Hf O Hf O O O O O O Hf Hf O Ti O Ti Ho O O O O Ho O Ti O O O Ti Ti O O O O Ti O", "tags": "11011111001111111000010010000111011000100000100000101010101000101110011111122212122121211121221121222221222111211212211212111112221221221112221111111111111111111111111", "positions_angstrom": [[9.992, 2.652, 11.253], [1.951, 2.086, 14.584], [5.498, 1.942, 7.736], [5.816, 6.955, 15.128], [0.077, 1.889, 9.979], [5.011, 9.92, 11.115], [2.569, 6.874, 9.39], [0.283, 6.548, 13.026], [8.62, 5.064, 6.636], [3.021, 6.167, 7.942], [3.447, 1.077, 12.339], [9.141, 0.502, 14.37], [4.596, 0.967, 11.221], [7.856, 1.374, 14.844], [5.614, 7.335, 11.61], [9.261, 7.067, 12.947], [10.494, 8.99, 15.552], [2.45, 4.68, 5.733], [6.457, 4.384, 7.965], [3.416, 8.642, 6.197], [3.221, 0.674, 7.376], [8.173, 5.625, 9.261], [1.993, 8.897, 6.993], [6.089, 3.212, 6.914], [1.03, 8.954, 19.945], [8.752, 9.887, 7.258], [2.376, 6.126, 6.427], [6.188, 8.374, 7.748], [5.011, 3.895, 5.91], [5.848, 1.954, 11.597], [5.109, 8.392, 10.541], [7.196, 2.673, 12.11], [9.232, 0.253, 5.959], [8.405, 5.177, 10.796], [7.41, 6.753, 15.435], [0.744, 7.982, 7.52], [3.233, 3.182, 7.729], [9.786, 8.64, 7.431], [1.132, 7.6, 9.051], [7.53, 5.58, 7.752], [8.826, 3.444, 6.537], [0.48, 1.343, 7.576], [0.002, 1.269, 6.017], [3.533, 9.895, 5.167], [3.685, 7.963, 9.843], [3.462, 3.5, 6.129], [7.404, 2.807, 6.066], [4.726, 8.61, 7.13], [8.807, 0.345, 8.577], [3.287, 2.171, 5.223], [8.509, 2.011, 11.439], [3.953, 1.818, 8.278], [10.321, 3.666, 14.321], [2.821, 0.724, 5.77], [5.458, 4.256, 14.744], [9.991, 2.781, 5.61], [7.192, 4.297, 11.631], [9.069, 2.975, 8.079], [10.1, 9.7, 14.14], [6.768, 6.92, 7.33], [9.789, 1.638, 8.636], [0.836, 6.633, 6.589], [1.137, 3.135, 13.631], [7.237, 9.408, 7.084], [3.937, 1.523, 9.836], [2.302, 5.902, 10.652], [9.737, 4.242, 10.977], [3.229, 7.18, 5.516], [1.272, 0.677, 5.256], [8.632, 6.585, 11.54], [0.613, 2.314, 12.332], [6.191, 8.523, 9.331], [0.963, 1.983, 19.945], [8.94, 5.456, 20.167], [8.952, 1.885, 20.058], [10.064, 5.417, 23.784], [2.007, 5.422, 23.823], [7.575, 3.674, 22.015], [2.31, 1.892, 18.502], [0.859, 0.167, 23.404], [6.247, 1.984, 19.823], [10.102, 3.666, 21.827], [2.008, 8.916, 23.823], [3.658, 5.362, 20.094], [4.809, 5.428, 23.765], [10.209, 0.092, 19.683], [3.44, 8.921, 22.289], [10.33, 3.72, 19.706], [2.513, 5.324, 18.352], [3.721, 9.014, 20.105], [4.81, 1.928, 23.767], [0.956, 5.468, 19.706], [10.101, 7.168, 21.827], [4.85, 7.173, 21.806], [8.887, 7.24, 18.253], [6.233, 3.84, 17.9], [8.692, 5.424, 22.311], [0.969, 7.464, 17.965], [8.692, 1.924, 22.311], [0.86, 7.169, 23.406], [7.577, 7.176, 22.016], [6.1, 0.176, 23.399], [4.809, 8.926, 23.763], [2.386, 9.03, 18.38], [0.861, 3.668, 23.406], [2.321, 0.168, 22.005], [4.849, 3.672, 21.81], [2.936, 8.352, 16.374], [7.426, 2.47, 13.704], [6.195, 5.403, 19.998], [6.102, 3.675, 23.398], [7.777, 5.464, 16.379], [6.232, 8.975, 19.668], [7.249, 5.426, 23.828], [3.676, 1.878, 20.13], [2.324, 3.672, 22.008], [10.064, 8.925, 23.783], [7.222, 8.986, 17.85], [10.438, 6.08, 15.937], [2.011, 1.918, 23.823], [1.088, 3.621, 17.89], [6.102, 7.176, 23.395], [8.07, 8.092, 16.097], [3.774, 10.369, 14.915], [5.094, 7.216, 19.752], [7.592, 5.479, 18.516], [1.135, 0.214, 18.103], [3.441, 1.921, 22.291], [7.252, 1.928, 23.833], [7.574, 0.178, 22.017], [5.068, 3.662, 19.71], [7.249, 8.927, 23.829], [3.44, 5.423, 22.291], [5.05, 0.224, 19.651], [2.321, 7.171, 22.004], [8.692, 8.927, 22.31], [9.033, 8.922, 20.24], [8.107, 6.447, 13.985], [3.667, 0.239, 18.107], [4.848, 0.174, 21.81], [10.069, 1.918, 23.78], [10.1, 0.165, 21.824], [10.286, 7.285, 19.764], [7.731, 1.866, 18.336], [3.352, 6.672, 13.241], [2.541, 0.554, 13.802], [8.735, 0.03, 18.2], [5.046, 0.337, 16.119], [5.369, 5.946, 13.175], [6.292, 0.439, 17.888], [1.023, 10.098, 13.473], [8.849, 3.745, 18.289], [6.25, 7.001, 18.03], [9.606, 4.078, 16.166], [9.273, 8.669, 13.179], [4.361, 7.403, 16.509], [3.773, 5.476, 16.586], [4.566, 2.108, 16.284], [6.576, 0.418, 15.127], [1.956, 5.956, 12.482], [10.092, 7.588, 16.63], [2.158, 4.271, 13.121], [3.601, 7.198, 18.392], [5.433, 8.99, 16.798], [8.2, 2.176, 16.242], [4.942, 3.903, 16.333], [3.599, 3.581, 18.268]]}, "structure_after_r2SCAN": {"cell_angstrom": [10.5, 10.5, 29.0], "elements": "Si O O O O O Si O O O O O Si Si O Si O O O Si O O O Si O Si Si Si O O Si Si O Si Si Si O O O Si Si O Si O O Si O O O O O Si O Si O O O O Si O Si O Si O O O O O O O O O O O O O O O Hf Hf O O O O O Hf Hf Hf Hf O O O O O O O Hf O Hf Hf O Hf O Hf Hf O O O O O Hf O O O O O O Hf O O O Hf O O Hf Hf O Hf O O Hf O Hf Hf O Hf O O O O O O Hf Hf O Ti O Ti Ho O O O O Ho O Ti O O O Ti Ti O O O O Ti O", "tags": "11011111001111111000010010000111011000100000100000101010101000101110011111122212122121211121221121222221222111211212211212111112221221221112221111111111111111111111111", "positions_angstrom": [[9.841, 2.745, 11.257], [1.791, 2.312, 14.602], [5.498, 1.942, 7.736], [5.644, 7.251, 15.14], [-0.022, 1.946, 10.029], [4.958, 10.03, 11.101], [2.57, 6.907, 9.378], [0.15, 6.782, 13.013], [8.62, 5.064, 6.636], [3.021, 6.167, 7.942], [3.315, 1.162, 12.33], [8.909, 0.736, 14.431], [4.5, 1.063, 11.241], [7.681, 1.697, 14.893], [5.517, 7.493, 11.665], [9.116, 7.279, 12.957], [10.284, 9.3, 15.612], [2.45, 4.68, 5.733], [6.457, 4.384, 7.965], [3.416, 8.642, 6.197], [3.221, 0.674, 7.376], [8.138, 5.694, 9.269], [1.993, 8.897, 6.993], [6.089, 3.212, 6.914], [0.802, 9.321, 19.946], [8.752, 9.887, 7.258], [2.376, 6.126, 6.427], [6.188, 8.374, 7.748], [5.011, 3.895, 5.91], [5.708, 2.082, 11.672], [5.059, 8.5, 10.524], [7.06, 2.837, 12.105], [9.232, 0.253, 5.959], [8.31, 5.303, 10.819], [7.24, 7.07, 15.449], [0.744, 7.982, 7.52], [3.233, 3.182, 7.729], [9.786, 8.64, 7.431], [1.122, 7.604, 9.051], [7.53, 5.58, 7.752], [8.826, 3.444, 6.537], [0.48, 1.343, 7.576], [0.002, 1.269, 6.017], [3.533, 9.895, 5.167], [3.656, 8.033, 9.82], [3.462, 3.5, 6.129], [7.404, 2.807, 6.066], [4.726, 8.61, 7.13], [8.807, 0.345, 8.577], [3.287, 2.171, 5.223], [8.348, 2.128, 11.436], [3.953, 1.818, 8.278], [10.133, 3.869, 14.42], [2.821, 0.724, 5.77], [5.271, 4.533, 14.834], [9.991, 2.781, 5.61], [7.066, 4.439, 11.602], [9.069, 2.975, 8.079], [9.888, 9.954, 14.168], [6.768, 6.92, 7.33], [9.789, 1.638, 8.636], [0.836, 6.633, 6.589], [0.909, 3.326, 13.67], [7.237, 9.408, 7.084], [3.884, 1.592, 9.842], [2.305, 5.984, 10.687], [9.624, 4.347, 11.025], [3.229, 7.18, 5.516], [1.272, 0.677, 5.256], [8.496, 6.719, 11.572], [0.383, 2.437, 12.422], [6.169, 8.551, 9.336], [0.747, 2.378, 19.964], [8.718, 5.844, 20.203], [8.728, 2.266, 20.097], [9.842, 5.815, 23.821], [1.785, 5.821, 23.86], [7.353, 4.073, 22.052], [2.092, 2.287, 18.519], [0.637, 0.565, 23.441], [6.015, 2.376, 19.858], [9.879, 4.064, 21.864], [1.786, 9.314, 23.861], [3.439, 5.8, 20.137], [4.586, 5.827, 23.802], [9.983, 0.473, 19.709], [3.217, 9.319, 22.326], [10.106, 4.097, 19.737], [2.269, 5.766, 18.402], [3.491, 9.401, 20.145], [4.588, 2.326, 23.804], [0.741, 5.828, 19.793], [9.879, 7.567, 21.864], [4.628, 7.571, 21.844], [8.698, 7.608, 18.291], [5.99, 4.216, 17.942], [8.47, 5.822, 22.348], [0.807, 7.733, 18.02], [8.469, 2.322, 22.348], [0.637, 7.567, 23.443], [7.355, 7.574, 22.053], [5.878, 0.575, 23.436], [4.587, 9.324, 23.8], [2.17, 9.403, 18.407], [0.638, 4.066, 23.443], [2.099, 0.567, 22.043], [4.627, 4.07, 21.848], [2.703, 8.692, 16.392], [7.298, 2.753, 13.71], [5.978, 5.777, 20.038], [5.879, 4.074, 23.436], [7.597, 5.807, 16.434], [6.005, 9.367, 19.678], [7.027, 5.824, 23.865], [3.444, 2.256, 20.156], [2.101, 4.07, 22.046], [9.842, 9.323, 23.82], [7.003, 9.357, 17.857], [10.24, 6.408, 15.95], [1.788, 2.316, 23.86], [0.828, 4.022, 17.908], [5.879, 7.574, 23.433], [7.857, 8.421, 16.126], [3.579, 10.689, 14.98], [4.89, 7.597, 19.788], [7.374, 5.85, 18.548], [0.917, 0.594, 18.148], [3.218, 2.319, 22.329], [7.029, 2.326, 23.87], [7.351, 0.576, 22.054], [4.834, 4.054, 19.748], [7.026, 9.326, 23.866], [3.217, 5.822, 22.328], [4.829, 0.609, 19.682], [2.098, 7.57, 22.041], [8.469, 9.325, 22.347], [8.814, 9.302, 20.28], [7.968, 6.703, 14.032], [3.45, 0.594, 18.132], [4.626, 0.572, 21.847], [9.846, 2.316, 23.817], [9.877, 0.563, 21.861], [10.07, 7.65, 19.806], [7.503, 2.24, 18.367], [3.2, 6.808, 13.325], [2.352, 0.783, 13.803], [8.506, 0.405, 18.242], [4.805, 0.72, 16.186], [5.21, 6.179, 13.233], [6.059, 0.818, 17.925], [0.82, 10.33, 13.517], [8.614, 4.11, 18.335], [6.059, 7.379, 18.078], [9.43, 4.418, 16.231], [9.103, 8.887, 13.212], [4.147, 7.769, 16.51], [3.551, 5.855, 16.632], [4.241, 2.476, 16.406], [6.349, 0.822, 15.218], [1.817, 6.139, 12.476], [9.905, 7.902, 16.681], [1.908, 4.452, 13.103], [3.417, 7.602, 18.412], [5.215, 9.343, 16.816], [8.034, 2.522, 16.28], [4.681, 4.259, 16.405], [3.338, 4.005, 18.347]]}, "notes_on_the_results": {"known_limit": "Where our DFT code holds a lanthanide's 4f shell in the core, it uses pslibrary's PAW files with an added f projector. That projector was set by agreement with VASP, so a repeat in VASP isn't wholly independent. "}, "run_times": ["melt and quench of 2 cells with the learned potential PET-MAD, 64 runs (167 atoms): 1,998 to 6,622 s each on 4 vCPUs (AMD EPYC, Intel Xeon).", "r²SCAN relaxation in our DFT code, 128 runs (167 atoms): 124 to 1,223 s each on 16 vCPUs (AMD EPYC, Intel Xeon).", "HSE06 single point in our DFT code, 4 runs (167 atoms): 518 to 1,206 s each on 16 vCPUs (AMD EPYC, Intel Xeon)."]}